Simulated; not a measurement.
{"formula": "Be3Al2Si6O18", "space_group": "P6/mcc", "property": "relaxed structure and ground state", "method": {"name": "LDA", "program": "dft", "in_general": "The crystal is relaxed with density functional theory in a plane-wave PAW code, using LDA, the local density approximation, with spin. DFT starts from a learned potential's guess (PET-MAD or PET-OMat) where that lies near the starting structure, and from the starting structure too where the guess goes far. A few collinear magnetic orders are tried wherever a moment survives, and the relaxation keeps the starting symmetry unless such an order lowers it. All this is at 0 K, for perfectly ordered crystals, without zero-point energy, spin–orbit coupling, a Hubbard U or long-range dispersion forces.", "caveats": ["Its PAW files were made for PBE, and in tests two programs' LDA formation energies typically differed by 0.01 eV per atom, and by 0.02 in oxides."]}, "structure": {"cell": {"a": 9.157, "c": 9.18}, "sites": [["Be", "6f", 0.5, 0, 0.25], ["Al", "4c", "1/3", "2/3", 0.25], ["Si", "12l", 0.116, 0.3893, 0], ["O", "12l", 0.0742, 0.7625, 0], ["O", "24m", 0.1454, 0.5001, 0.1458]], "relaxed_in": "LDA", "starting_structure": "a measured one from the Crystallography Open Database", "before_relaxation": {"space_group": "P6/mcc", "cell": {"a": 9.208, "c": 9.188}, "sites": [["Be", "6f", 0.5, 0, 0.25], ["Al", "4c", "1/3", "2/3", 0.25], ["Si", "12l", 0.1159, 0.3876, 0], ["O", "12l", 0.0734, 0.7631, 0], ["O", "24m", 0.1456, 0.4985, 0.1453]]}}, "values": {"volume_Å3_per_atom": 11.49, "density_g_per_cm3": 2.68, "formation_energy_eV_per_atom": -3.178, "band_gap_eV": 5.41, "least_direct_gap_eV": 5.5, "magnetic_order": "none"}, "measured": ["Measured at an unlisted temperature: a = 9.208 Å and c = 9.188 Å (Hazen et al., American Mineralogist 71, 977, 1986; COD 9001018). The relaxed volume is 1.2% smaller. In the measured cell, the relaxed fractional coordinates put every atom within 0.02 Å of its measured place."], "notes_on_the_results": {"notes": ["Relaxed Be₃Al₂Si₆O₁₈: space group P6/mcc, 58 atoms in the primitive cell, 11.49 Å³ per atom, 2.68 g/cm³", "Neighbours: Be has 4 O at 1.64 Å [BeO₄, with angles of 91, 109 and 132°]. Al has 6 O at 1.89 Å [AlO₆ octahedron, angles 76 to 97°]. Si has 4 O (2 at 1.59 and 2 at 1.62 Å) [SiO₄ tetrahedron]. O1 has 2 Si at 1.59 Å (168° apart). O2 has 1 Si at 1.62 Å, 1 Be at 1.64 Å and 1 Al at 1.89 Å. The shortest Be–Al distance is 2.64 Å, Be–Si 2.92 Å, Si–Si 3.17 Å and Al–Si 3.26 Å.", "Formation energy: −3.178 eV per atom, from hcp Be (space group P6_3/mmc), fcc Al (space group Fm-3m), Si (space group Fd-3m) and O₂ molecules.", "Magnetism: no moments survive from a start with parallel spins.", "Band gap (LDA): 5.41 eV, indirect, from K to Γ. The least direct gap is 5.50 eV, at Γ."]}, "run_times": {"this_calculation": ["The learned potential PET-MAD, first guess at the structure, which DFT may not use (58 atoms): 14 s on 4 vCPUs (Intel Xeon).", "LDA single point, 2 runs (58 atoms): 28 s (4×4×4 k-mesh) and 46 s (3×3×3 k-mesh, spin-polarised) on 4 vCPUs (Intel Xeon).", "LDA relaxation (58 atoms, 3×3×3 k-mesh, 5 steps): 35 s on 16 vCPUs (AMD EPYC).", "LDA single point with band energies, 3 runs (58 atoms, 3×3×3 k-mesh): from 7 s (bands at 12 k-points) to 20 s (bands at 40 k-points) on 16 vCPUs (AMD EPYC), summing to 36 s.", "Together these used 25 vCPU-minutes."]}}